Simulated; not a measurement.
{"formula": "Sm2O3", "space_group": "C2/m", "property": "the gap and the moments in a hybrid functional", "method": {"name": "a hybrid functional, starting from the crystal as relaxed in r²SCAN", "program": "dft", "settings": {"hybrid": "r2SCANh"}, "run_in": "r²SCANh", "as_run": ["The DFT code calculated the crystal as relaxed in r²SCAN, with no atom moved, in r²SCANh, which has 10% exact exchange at every range, with the rest of exchange and correlation from r²SCAN."], "in_general": "Bands and any moments are made self-consistent in the hybrid from the ground state's magnetic order, with atoms held and without spin–orbit coupling. The less a crystal screens, the more exact exchange it needs. In our tests against 125 nonmagnetic solids' measured gaps, HSE06 was mostly nearer where PBE0 gave under 5 eV, which averaged 0.5 too wide. PBE0 was nearer above. Beyond 6.5 eV both fell short. The DFT code gives the levels and the moments, and our own scripts find the band edges among them.", "caveats": ["The 4f electrons of Sm are held in the core, so these bands lack their levels, some of which may really lie inside a gap.", "Our PAW files hold the 4f electrons of Sm in the core, as those of a trivalent ion, so its 4f moments and levels are left out unless a method treats that shell by name."]}, "notes": ["The DFT code calculated the crystal as relaxed in r²SCAN, with no atom moved, in r²SCANh, which has 10% exact exchange at every range, with the rest of exchange and correlation from r²SCAN.", "The 4f electrons of Sm are held in the core, so these bands lack their levels, some of which may really lie inside a gap."], "values": {"band_gap_by_r²SCANh_in_eV": 5.09}, "structure": {"cell": {"a": 14.233, "b": 3.614, "c": 8.856, "beta": 99.92}, "sites": [["Sm", "4i", 0.1348, 0, 0.4879], ["Sm", "4i", 0.1904, 0, 0.1377], ["Sm", "4i", 0.4663, 0, 0.188], ["O", "2a", 0, 0, 0], ["O", "4i", 0.027, 0, 0.6558], ["O", "4i", 0.2963, 0, 0.3744], ["O", "4i", 0.3248, 0, 0.0279], ["O", "4i", 0.3712, 0, 0.7155]], "relaxed_in": "r²SCAN", "starting_structure": "a measured one from the Crystallography Open Database"}, "notes_on_the_results": {"notes": ["Band gap (r²SCANh): 5.09 eV, indirect, from Γ to the zone-boundary point k = (1, 0, 0). The least direct gap is 5.22 eV, at a point near k = (0.88, 0, −0.06). r²SCAN's own gap is 4.28 eV, and its least direct gap is 4.40 eV. Here k is in the reciprocal axes of the conventional cell."]}, "run_times": {"this_calculation": ["r²SCANh single point with band energies (15 atoms, 25 k-points, bands at 8 k-points): 84 s on 16 vCPUs (AMD EPYC)."]}}